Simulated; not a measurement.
{"formula": "Fe7Al12", "space_group": "P-1", "property": "surface energy and work function", "of": {"face": "(0 0 1)", "terminations": ["half a plane of Al, with Al at 0.09 Å and Fe at 0.47 Å beneath it as cut", "half a plane of Al, with Al at 0.97 Å, Al at 1.06 Å and Fe at 1.99 Å beneath it as cut"]}, "method": {"name": "r²SCAN on a slab", "program": "dft", "known_error": "In our r²SCAN tests on four faces of Fe and Ni, work functions were 0.25 to 1.0 eV too low, and Fe's mean surface energy matched measurement; other magnets' are untested."}, "notes": ["The slab was started in the crystal's magnetic order, and no other was tried at the face.", "The surface stress is rough: in our test on one face of a metal, it went from 0.8 to 1.9 N/m with the mesh and the thickness.", "The moments are sizes, for each element's outermost atoms, however deep those lie. Each is within a sphere whose radius is about 0.4 of its atom's shortest bond, so a change in that bond at the face changes the value by that alone.", "The cut leaves half of one plane on each side, and a face that ends in a whole plane can have very different values.", "The cut breaks 32.8 Al–Al (2.67 to 3.02 Å), 21.3 Fe–Al (2.47 to 2.58 Å) and 3.3 Fe–Fe (2.74 Å) bonds per nm², for the two new faces together.", "The slab's two sides differ, so its energy and stress are their means, and any pair of numbers is in the order of the terminations.", "The slab is bare and stoichiometric. A learned potential (PET-OMat) chose its cut and starting positions, from which r²SCAN relaxed it, with its middle held. A reconstruction may have been missed, and no other thickness was tried.", "The remaining notes are on the crystal's structure and ground state.", "r²SCAN puts the magnetic metals Cr, Fe and Co too low in energy beside many of their compounds, so one that has been made can seem unstable, most of all where that element is among its competing phases.", "r²SCAN can give a metal moments that are too large, or that the real one lacks, and can choose the wrong order."], "caution": "Some of these results are doubtful; see the notes after them.", "structure": {"cell": {"a": 4.83, "b": 6.363, "c": 8.789, "alpha": 89.24, "beta": 73.76, "gamma": 83.15}, "sites": [["Fe", "1a", 0, 0, 0], ["Fe", "2i", 0.1058, 0.3411, 0.119], ["Fe", "2i", 0.2467, 0.5212, 0.5894], ["Fe", "2i", 0.4426, 0.8435, 0.4222], ["Al", "2i", 0.1187, 0.1875, 0.4759], ["Al", "2i", 0.1812, 0.295, 0.8249], ["Al", "2i", 0.2502, 0.8793, 0.7102], ["Al", "2i", 0.2882, 0.5462, 0.3013], ["Al", "2i", 0.3511, 0.9818, 0.1643], ["Al", "2i", 0.3445, 0.6609, 0.9653]], "relaxed_in": "r²SCAN", "starting_structure": "a calculated one from the Materials Project", "slab": {"atoms": 76, "thickness_A": 16.9, "surface_cell": {"a": 6.36, "b": 9.66, "gamma": 96.9}}}, "values": {"mean_surface_energy_J_per_m2": 1.86, "work_function_eV": [4.46, 4.32], "mean_tensile_surface_stress_averaged_over_directions_N_per_m": 1.2, "outer_atoms_move_out_from_slab_middle_A": [{"Al": 0.13}, {"Al": -0.66}], "moment_within_spheres_of_topmost_atoms_μB": [{"Fe": 2.42}, {"Fe": 2.5}], "their_moment_within_spheres_in_the_crystal_μB": [{"Fe": 2.02}, {"Fe": 2.4}]}, "ground_state": {"method": "r²SCAN", "program": "dft", "energy_above_hull_meV_per_atom": 23, "magnetic_order": "antiferromagnetic"}, "notes_on_the_results": {"notes": ["Relaxing moves Al atoms by up to 1.7 Å, so the values are of a face that has rearranged, and may no longer end as it was cut.", "Another cut of this face gives 1.83 J/m², as the mean of its two sides.", "The remaining notes are on the crystal's structure and ground state.", "Against the structure on which the magnetic orders were first compared, the lowest one's relaxation shifts atoms by up to 0.10 Å."]}, "run_times": {"this_property": ["The learned potential PET-OMat, first guess at the structure, which DFT may not use (38 atoms): 8 s on 4 vCPUs (AMD EPYC).", "The learned potential PET-OMat, screening and relaxations of candidate slabs, 4 runs: from 80 s (at most 96 atoms, 1 face) to 3.7 min (at most 179 atoms, 9 faces) on 16 vCPUs, summing to 8.4 min.", "r²SCAN relaxation in a fixed cell, 3 runs (76 atoms, spin-polarised, cell with vacuum, 6 steps): from 5.0 min (20 k-points) to 7.1 min (24 k-points) on 16 vCPUs (AMD EPYC), summing to 17 min.", "r²SCAN single point, 6 runs (spin-polarised): from 1.9 min (38 atoms, 432 k-points) to 8.1 min (76 atoms, 45 k-points, cell with vacuum) on 16 vCPUs (AMD EPYC), summing to 27 min.", "r²SCAN relaxation in a fixed cell, 2 runs (76 atoms, spin-polarised, cell with vacuum): 3.5 min (20 k-points, 6 steps) and 9.4 min (24 k-points, 9 steps) on 16 vCPUs (AMD EPYC).", "r²SCAN single point, 2 runs (76 atoms, spin-polarised, cell with vacuum): 5.1 min (42 k-points) and 6.5 min (54 k-points) on 16 vCPUs (AMD EPYC).", "Together these used 20 vCPU-hours.", "These runs were for 5 cuts of its faces together."]}}